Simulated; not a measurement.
{"formula": "MgPd4Sn5", "space_group": "C2/m", "property": "Mössbauer parameters", "of": {"nucleus": "119Sn"}, "method": {"name": "r²SCAN", "program": "dft", "known_error": "In our tests its isomer shifts missed 27 measured ones by 0.12 mm/s on average, and its splittings were typically a quarter off, and too large for tin(II)."}, "notes": ["The parameters are for atoms at rest. Velocities are for the γ ray of 23.87 keV. The splitting has the sign of eQVzz, for the excited level's tabulated quadrupole moment Q of −132 mb (Stone, IAEA, INDC(NDS)-0833, 2021). A site's number counts its element's sites in the structure's order.", "The isomer shift is against CaSnO₃ or SnO₂, from the density at the nucleus by a straight line that is fitted to the measured shifts of 27 sites. How well it ranks similar crystals hasn't been tested.", "Spin–orbit coupling is left out, which can move the gradients at and beside Sn. In our tests it moved some heavy elements' by next to nothing, and Bi's in Bi₂Se₃ by over half.", "Where the asymmetry is near 1, the signs and Vzz's axis say little."], "values": {"sites": {"Sn1": {"isomer_shift_mm_per_s": 1.91, "quadrupole_splitting_mm_per_s": 1.12, "Vzz_1e21_V_per_m2": -13.1, "asymmetry": 0.47, "Vzz_axis": "at 24° to its shortest bond (to Pd)"}, "Sn2": {"isomer_shift_mm_per_s": 2.31, "quadrupole_splitting_mm_per_s": 0.26, "Vzz_1e21_V_per_m2": -2.79, "asymmetry": 0.96, "Vzz_axis": "at 25° to its shortest bond (to Pd)"}, "Sn3": {"isomer_shift_mm_per_s": 1.94, "quadrupole_splitting_mm_per_s": 0.89, "Vzz_1e21_V_per_m2": -10.4, "asymmetry": 0.42, "Vzz_axis": "towards a neighbouring Pd"}}, "mean_isomer_shift_mm_per_s": 2.08}, "structure": {"cell": {"a": 13.605, "b": 4.513, "c": 6.665, "beta": 91.83}, "sites": [["Mg", "2a", 0, 0, 0], ["Pd", "4i", 0.1627, 0, 0.7568], ["Pd", "4i", 0.4995, 0, 0.2351], ["Sn", "2c", 0, 0, 0.5], ["Sn", "4i", 0.332, 0, 0.5109], ["Sn", "4i", 0.3329, 0, 0.9888]], "relaxed_in": "r²SCAN", "starting_structure": "a calculated one from the Alexandria database"}, "ground_state": {"method": "r²SCAN", "program": "dft", "energy_above_hull_meV_per_atom": 64, "magnetic_order": "none"}, "notes_on_the_results": {"notes": ["By Löwdin's projections, Sn1's valence shell holds 1.46 s and 2.83 p electrons, of which the p orbital along the axis of Vzz holds 1.11 electrons, and the two across it 0.86 each on average; Sn2's valence shell holds 1.51 s and 2.54 p electrons, of which the p orbital along the axis of Vzz holds 0.86 electrons, and the two across it 0.84 each on average; Sn3's valence shell holds 1.46 s and 2.74 p electrons, of which the p orbital along the axis of Vzz holds 1.00 electrons, and the two across it 0.87 each on average. These counts move charge from anions to cations, so they compare only between sites with like neighbours, and to about 0.03 electron. In our tests such counts followed large changes of a gradient, but not always those of about 10%. In a few test crystals an s electron was worth about +3.6 mm/s of shift, and a p electron −0.4."]}, "run_times": {"this_property": ["r²SCAN single point with electric field gradients, 2 runs (10 atoms): 40 s (960 k-points) and 43 s (1,944 k-points) on 16 vCPUs.", "r²SCAN single point (10 atoms, 480 k-points): 28 s on 16 vCPUs (AMD EPYC).", "Together these used 30 vCPU-minutes."]}}